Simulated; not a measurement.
{"formula": "CaMgNi2Ge2", "space_group": "P-3m1", "property": "orbital make-up of the electronic states", "method": {"name": "r²SCAN, with Löwdin's projections of the states", "program": "our DFT code", "known_error": "In our tests on 61 crystals, our DFT code and VASP agreed within 0.05 eV on a centre and 1 point on a share nine times in ten, but another choice of orbitals often changes a share by 10 to 60% of itself, and typically moves a centre by 0.1 eV, or by 0.3 for an early metal's d and 0.7 for a metal's p."}, "notes": ["Our DFT code projects the states on free atoms' orbitals, made orthogonal by Löwdin's method, and our own script averages over energy, so counts and shares are approximate.", "A shell's centre is the mean energy of the middle 80% of its filled states, over all its element's atoms, and its marks are the means around their 10% and 90% points. Its count includes its share of the bonds, so a formally empty shell has one too.", "Energies are from the Fermi level, and states are counted down to −12 eV, or −17 for Ge 4s and Ge 4p. A shell may have gaps between its marks, so its centre is a mean and needn't be a level. Weight in a distant band can pull a mark far out, and the centre too.", "Densities of states are of both spins, and are converged to about 5%, except beside narrow peaks and in dips. Those at the Fermi level are averaged over about 0.1 eV, so beside a steep edge they take in its tail.", "The rest of the states lies in shells that aren't named, such as most elements' outer s, or in no orbital, as between the atoms. Most metals' empty p shells aren't projected on, so their neighbours' counts and shares take in part of that weight.", "The empty d shell of Ca is projected on for the shares, and not for the counts.", "The d shell of Ca is wide enough to take in part of the neighbours' states, so its weight at the Fermi level can be too high."], "structure": {"cell": {"a": 4.136, "c": 6.885}, "sites": [["Ca", "1a", 0, 0, 0], ["Mg", "1b", 0, 0, 0.5], ["Ni", "2d", "1/3", "2/3", 0.3511], ["Ge", "2d", "1/3", "2/3", 0.7111]], "relaxed_in": "r²SCAN", "starting_structure": "a calculated one from the Alexandria database"}, "values": {"filled_shells": {"Ni 3d": {"electrons_per_atom": 9.0, "centre_eV": -2.01, "lower_mark_eV": -3.4, "upper_mark_eV": -1.0}, "Ge 4s": {"electrons_per_atom": 1.6, "centre_eV": -8.98, "lower_mark_eV": -10.5, "upper_mark_eV": -4.5}, "Ge 4p": {"electrons_per_atom": 3.6, "centre_eV": -3.14, "lower_mark_eV": -5.2, "upper_mark_eV": -0.7}}, "states_at_the_fermi_level_per_eV_per_atom": 0.45, "mean_states_per_eV_per_atom_in_ranges_from_the_fermi_level": {"−1.5 to 0 eV": 0.66, "−0.3 to 0 eV": 0.46, "0 to 0.3 eV": 0.43, "0 to 1.5 eV": 0.39}, "shares_at_the_fermi_level_percent": {"Ni 3d": 39, "Ge 4p": 37, "Ca 3d": 13, "Ge 4s": 2, "the rest": 9}, "states_at_the_fermi_level_per_eV_per_atom_of_its_element": {"Ca 3d": 0.35, "Ni 3d": 0.52, "Ge 4s": 0.024, "Ge 4p": 0.5}}, "ground_state": {"method": "r²SCAN", "program": "our DFT code", "energy_above_hull_meV_per_atom": 19, "magnetic_order": "none"}, "notes_on_the_results": {"notes": ["Within 1.5 eV of the Fermi level the density of states, per eV and atom and averaged over about 0.1 eV, is highest (2.14) at the lower end of that range. Within 1.5 eV of the Fermi level it is lowest (0.23) at the upper end of that range."]}, "run_times": {"this_property": ["Our DFT code, r²SCAN single point with density of states, 2 runs (6 atoms, 500 k-points, 3,240-point k-mesh for the density of states): 12 to 14 s each on 16 vCPUs (AMD EPYC).", "Of these, the runs added for the analysis of the shells (methods run: r²SCAN) used 3.2 vCPU-minutes.", "Of these, the runs added for the analysis of the Fermi level (methods run: r²SCAN) used 3.7 vCPU-minutes.", "A calculation may also rest on runs that weren't added for it."]}}